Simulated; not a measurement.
{"what": "Modifying a surface, as before an etch: added F, on bare NiSi(010), in the setting Pnma, whose b is the shortest axis", "coverage": "12 F atoms in the cell, which is 10.6 per nm², or 3 for each (1×1) cell of the unreconstructed face", "series": "The coverage changes, through 1, 4, 8, 12, 16, 24 and 32 in the cell.", "method": "Plane-wave PAW DFT in our DFT code, with a smooth cutoff centred on 570 eV, a shifted 3×3 mesh, a dipole correction, and Gaussian smearing of 0.2 eV, extrapolated to zero. Slabs and gases were relaxed in r²SCAN+rVV10. RPBE and rev-vdW-DF2 are single points on the r²SCAN+rVV10 structures and lattice, and of those only rev-vdW-DF2 has dispersion. The cell keeps the untreated lattice, so a modified layer can be strained. Energies have no zero-point, thermal or spin–orbit terms, and none is a barrier. Each slab's energy had a search for lower electronic states, spin-polarised ones included. Each gas is the lowest of a few shapes, in each functional's own lowest spin, which needn't be the measured ground state.", "starting_surface": "Ni₄₀Si₄₀, over 112.9 Å². The slab was cut from the bulk crystal, with 5 atomic layers. The lowest 2 are held at the bulk's places. This five-layer slab takes a (1×2) distortion of up to 0.5 Å, which is calculated and not a measured one, and an adsorbate can change it.", "search": "Basin hopping with short anneals, on the learned potentials PET-MAD-XS and PET-MAD-S (1.6), which have no spin, tried 11,515 structures, with the added atoms on the surface, in its bonds and beneath it. From the lowest, 200 more were tried on another learned potential. The lowest structures with other added elements were also tried here, first on a learned potential. The surface's own atoms could move, but none was added or lost. A structure didn't count if a molecule had come off, if two like added atoms had bonded, if one lay among the held atoms, or if it stood over 6 Å above the starting top. DFT calculated 20 of them and relaxed 5, with PET-MAD-S choosing the optimiser's steps. DFT ranked them without spin, apart from the few that had a search for lower states, and then tried 12 of the others again with spin. The lowest in this cell needn't be the real surface's form, nor one that it can reach.", "known_errors": "This surface's values haven't been checked against measurements. On elemental metals, r²SCAN+rVV10 overbound 14 measured adatoms by a mean 12% of their bonds (0.41 eV), and RPBE erred by 5%. Against nine measured enthalpies of reactions among main-group gases, the bare electronic energies were off by a mean 2% (0.16 eV) in r²SCAN+rVV10, 8% in RPBE, 5% in rev-vdW-DF2 and 2% in HSE06. Against four of tungsten's fluorides, which also lack spin–orbit coupling, r²SCAN+rVV10 overbound by a mean 7% (0.9 eV). Removal energies haven't been checked against measurements, and aren't etch rates. They can jump by several eV between coverages, with how well the hole heals. Of about 1,600 whose remaining atoms another calculation also reached, a fifth were over 10% lower with the rest in its lowest known form. RPBE's removal energies can be far below the others'. In one test each on Si, TiN and HfO₂, relaxing the slabs in RPBE at its own volume raised them by 1, 5 and 19% (up to 0.65 eV), which closed under a fifth of that difference. A second search, twice as hard and from another seed, ended over 0.05 eV a cell above or below the first in 3 of 78 plain overlayers, and in 33 of 76 rebuilt layers. Those 33 differed by a median 3% of the mean reaction energy (0.04 eV), and four by over 10%. On the same structures and one k-point, VASP differed from our DFT code by a mean 0.7% in both 173 reaction energies (0.01 eV) and 100 removal energies (0.03 eV). Lower structures can still have been missed. A rebuilt layer's shift of levels depends on the structure that its search ended in, which all the methods share. In 76 such layers a second search moved it by a mean 22% (0.24 eV) in r²SCAN+rVV10, and by up to 2 eV, with a change of sign. It moved 78 plain overlayers' shifts by a mean 4%, and seven of those by 0.05 to 0.5 eV.", "lowest_structure_in_r²SCAN+rVV10": "Back bonds broken in the cell: 10. Added atoms that lie beneath a neighbour: 0. Atoms other than H, N, O, S and halogens that lie over 1.2 Å from the starting places that they best match: 2 Si (up to 2.4 Å; 2 lifted by over 1.5 Å, and at most 1.8). These changes count from a shifted, turned or mirrored copy of the starting surface, which is nearer to this structure.", "reaction_energies_eV (negative is downhill)": [{"reaction": "1/2 F₂(g) → F(surface)", "mean_from_the_starting_surface": {"r²SCAN+rVV10": -4.27, "RPBE": -3.68, "rev-vdW-DF2": -3.98}, "methods_on_its_sign": "they agree", "mean_from_8_to_12_in_the_cell": {"r²SCAN+rVV10": -3.81, "RPBE": -3.39, "rev-vdW-DF2": -3.61}}, {"reaction": "F(g) → F(surface)", "mean_from_the_starting_surface": {"r²SCAN+rVV10": -5.13, "RPBE": -4.66, "rev-vdW-DF2": -5.16}, "methods_on_its_sign": "they agree"}, {"reaction": "HF(g) → F(surface) + 1/2 H₂(g)", "mean_from_the_starting_surface": {"r²SCAN+rVV10": -1.46, "RPBE": -0.98, "rev-vdW-DF2": -1.27}, "methods_on_its_sign": "they agree"}], "taking_off_an_atom": {"about": "The energy to take one atom of the surface into the gas, alone or with ligands from within 5 Å. PET-MAD-S ranked up to 12 unlike atoms that have enough within that reach, mostly with only their own and the nearest others, and DFT relaxed what the easiest of those left behind. That had no further search, so each value is an upper bound on its reaction's energy in this cell. A lone atom was taken from a modified site. Bonds and moves are net changes, since a like atom can drop into the hole. Only these products were tried.", "from_this_surface": [{"leaves_as": "Ni(g)", "its_unpaired_electrons_in_r²SCAN+rVV10": 2, "energy_eV": {"r²SCAN+rVV10": 5.66, "RPBE": 4.93, "rev-vdW-DF2": 5.66}, "methods_on_the_sign": "they agree", "bonds_cut": {"Ni–Si": 3, "Ni–F": 1}, "atoms_tried": 1, "largest_move_of_the_rest_Å": 0.53}, {"leaves_as": "NiF₂(g)", "its_unpaired_electrons_in_r²SCAN+rVV10": 2, "energy_eV": {"r²SCAN+rVV10": 5.15, "RPBE": 4.24, "rev-vdW-DF2": 5.21}, "methods_on_the_sign": "they agree", "bonds_cut": {"Ni–Si": 4, "Si–F": 2, "Ni–F": 1}, "net_bonds_gained_by_the_rest": {"Ni–Si": 3, "Si–Si": 1}, "its_ligands": "It had none of its 2 ligands, and took 2 from other atoms.", "atoms_tried": 4, "largest_move_of_the_rest_Å": 2.08}, {"leaves_as": "SiF₄(g)", "its_unpaired_electrons_in_r²SCAN+rVV10": 0, "energy_eV": {"r²SCAN+rVV10": 1.12, "RPBE": -0.06, "rev-vdW-DF2": 0.76}, "methods_on_the_sign": "they disagree, though the two with dispersion agree", "bonds_cut": {"Ni–Si": 4, "Si–F": 3, "Ni–F": 1}, "net_bonds_gained_by_the_rest": {"Ni–Si": 4, "Ni–F": -1}, "its_ligands": "It had 1 of its 4 ligands, and took 3 from other atoms.", "atoms_tried": 4, "largest_move_of_the_rest_Å": 2.12}], "from_the_starting_surface": [{"leaves_as": "Ni(g)", "its_unpaired_electrons_in_r²SCAN+rVV10": 2, "energy_eV": {"r²SCAN+rVV10": 5.79, "RPBE": 5.2, "rev-vdW-DF2": 5.89}, "methods_on_the_sign": "they agree", "bonds_cut": {"Ni–Si": 4}, "atoms_tried": 3, "largest_move_of_the_rest_Å": 0.39, "with_the_rest_in_its_lowest_known_form": {"about": "Another calculation reached a lower structure of the remaining atoms, by taking NiO off the surface with added O (1 in the cell). Getting there from this one may take several hops, which weren't calculated.", "energy_eV": {"r²SCAN+rVV10": 5.63, "RPBE": 5.11, "rev-vdW-DF2": 5.75}}}]}, "the_modified_layer": {"about": "All in r²SCAN+rVV10, as means over each group. For the surface's own atoms, two numbers are the values before and after the modification. Bonds are judged by distance. A back bond joins two of the starting surface's atoms, other than H and terminal groups, and counts as broken once it's 25% longer or another atom has gone into it. ICOHP (more negative for a stronger covalent bond, and not a bond energy) and the bond order ICOBI come from our DFT code's own, still provisional projection, and compare only between bonds of the same elements. Bader's charges are left out where their basins are in doubt. Löwdin's depend on the projection, and show only trends.", "added_atoms": [{"atoms": "10 F, bonded to 1 Si", "height_over_those_Å": 1.13, "Bader_charge_e": -0.86, "Löwdin_charge_e": -0.45, "F–Si": {"length_Å": 1.588, "ICOHP_eV": -8.32, "ICOBI": 0.65}}, {"atoms": "2 F, bonded to 1 Ni and 1 Si", "height_over_those_Å": 1.23, "Bader_charge_e": -0.84, "Löwdin_charge_e": -0.47, "F–Si": {"length_Å": 1.639, "ICOHP_eV": -7.59, "ICOBI": 0.57}, "F–Ni": {"length_Å": 2.135, "ICOHP_eV": -0.89, "ICOBI": 0.1}}], "lowest_and_highest_added_atom_over_the_starting_top_Å": [1.24, 2.92], "mean_distance_to_the_nearest_like_added_atom_Å": {"F": 2.58}, "the_surface's_atoms": [{"atoms": "2 Ni, bonded to 1 F of the added atoms", "rise_Å": 0.17, "Bader_charge_e": [-0.28, -0.3], "change_of_Löwdin_charge_e": 0.02, "back_bonds_an_atom": {"before": 5.0, "kept": 3.0, "broken": 2.0}, "kept_back_bonds": {"to": "Si", "length_Å": [2.32, 2.245], "ICOHP_eV": [-1.9, -2.32], "ICOBI": [0.316, 0.395]}}, {"atoms": "6 Si, bonded to 1 F of the added atoms", "rise_Å": 0.01, "Bader_charge_e": [0.28, 1.3], "change_of_Löwdin_charge_e": 0.64, "back_bonds_an_atom": {"before": 5.0, "kept": 4.7, "broken": 0.3}, "kept_back_bonds": {"to": "Ni, Si", "length_Å": [2.36, 2.339], "ICOHP_eV": [-2.33, -2.4], "ICOBI": [0.38, 0.356]}}, {"atoms": "2 lifted Si, bonded to 3 F of the added atoms", "rise_Å": 1.77, "Bader_charge_e": [0.3, 2.52], "change_of_Löwdin_charge_e": 1.65, "back_bonds_an_atom": {"before": 5.0, "kept": 1.0, "broken": 4.0}, "kept_back_bonds": {"to": "Ni", "length_Å": [2.333, 2.221], "ICOHP_eV": [-2.26, -3.87], "ICOBI": [0.379, 0.565]}}], "broken_back_bonds_in_the_cell": 10}, "levels_eV": {"work_function_before_and_after": {"r²SCAN+rVV10": [4.78, 6.41], "RPBE": [4.55, 6.12], "rev-vdW-DF2": [4.87, 6.47]}, "its_change": {"r²SCAN+rVV10": 1.62, "RPBE": 1.58, "rev-vdW-DF2": 1.6}}, "other_structures": {"others_that_r²SCAN+rVV10_relaxed_to_within_0.01_to_0.2_eV_a_cell": 1}, "structure": {"about": "Relaxed in r²SCAN+rVV10, in Cartesian Å, and without its 32 deepest atoms.", "cell": [[10.179, 0.0, 0.0], [0.0, 11.095, 0.0], [0.0, 0.0, 26.0]], "added": ["F 7.66 4.29 11.53", "F 2.57 4.30 11.53", "F 0.30 3.57 10.76", "F 5.39 3.57 10.75", "F 2.23 1.98 10.57", "F 7.32 1.97 10.57", "F 9.29 6.55 10.13", "F 4.20 6.55 10.13", "F 1.69 7.39 10.11", "F 6.78 7.39 10.11", "F 4.69 1.18 9.85", "F 9.78 1.18 9.85"], "others": ["Si 1.89 3.51 10.36", "Si 6.98 3.50 10.35", "Ni 10.05 3.92 8.69", "Ni 4.97 3.92 8.69", "Si 3.99 5.94 8.68", "Si 9.08 5.94 8.68", "Si 1.58 7.96 8.63", "Si 6.67 7.96 8.63", "Si 4.22 0.40 8.54", "Si 9.31 0.40 8.54", "Ni 2.38 4.41 8.38", "Ni 7.47 4.41 8.38", "Ni 7.59 10.05 8.36", "Ni 2.50 10.05 8.36", "Ni 5.01 9.40 8.27", "Ni 10.10 9.40 8.27", "Ni 0.02 7.18 7.05", "Ni 5.10 7.18 7.05", "Ni 7.62 6.55 7.02", "Ni 2.53 6.55 7.02", "Si 0.77 5.04 7.02", "Si 5.86 5.04 7.02", "Si 3.56 3.23 7.01", "Si 8.65 3.23 7.01", "Ni 2.70 1.14 6.99", "Ni 7.79 1.14 6.99", "Si 6.06 10.80 6.98", "Si 0.97 10.80 6.98", "Si 8.49 8.64 6.98", "Si 3.40 8.64 6.98", "Ni 5.18 1.76 6.81", "Ni 0.09 1.75 6.81", "Ni 2.48 4.50 5.42", "Ni 7.57 4.50 5.42", "Ni 10.12 9.38 5.39", "Ni 5.03 9.38 5.39", "Ni 2.49 10.02 5.35", "Ni 7.58 10.02 5.35", "Si 1.60 7.83 5.34", "Si 6.69 7.83 5.34", "Si 1.69 2.34 5.32", "Si 6.78 2.34 5.32", "Si 4.17 6.00 5.32", "Si 9.26 6.00 5.32", "Si 4.14 0.45 5.30", "Si 9.23 0.45 5.30", "Ni 5.04 3.81 5.27", "Ni 10.13 3.81 5.27"]}, "second_search": {"method": "A random sample of series was searched again, twice as hard and from another seed, with the same DFT. The rest of this record is the first search's.", "lowest_structure_in_r²SCAN+rVV10": "Back bonds broken in the cell: 10. Added atoms that lie beneath a neighbour: 0. Atoms other than H, N, O, S and halogens that lie over 1.2 Å from the starting places that they best match: 2 Si (up to 2.4 Å; 2 lifted by over 1.5 Å, and at most 1.8).", "mean_energy_of 1/2 F₂(g) → F(surface), eV": {"r²SCAN+rVV10": -4.27, "RPBE": -3.68, "rev-vdW-DF2": -3.98}, "change_of_the_work_function_eV": {"r²SCAN+rVV10": 1.62, "RPBE": 1.57, "rev-vdW-DF2": 1.6}}, "run_times": ["r²SCAN+rVV10 relaxation of the starting surface in our DFT code, with other functionals' single points (80 atoms): 3,146 s on 16 vCPUs (Intel Xeon).", "r²SCAN+rVV10 relaxations of a gas in our DFT code, with other functionals' single points, 7 runs (1 to 5 atoms): 29 to 2,319 s each on 8 vCPUs (AMD EPYC, Intel Xeon).", "r²SCAN+rVV10 relaxations with the treatment undone, in our DFT code (80 atoms): 581 s on 32 vCPUs (Intel Xeon).", "r²SCAN+rVV10 relaxations of the surfaces that products leave behind, in our DFT code, with other functionals' single points, 2 runs (79 to 87 atoms): 815 to 6,091 s each on 32 vCPUs (AMD EPYC 9755, Intel Xeon).", "basin hopping on the learned potentials PET-MAD-XS and PET-MAD-S (1.6), 4 runs (92 atoms): 2,013 to 4,888 s each on 16 vCPUs (AMD EPYC, Intel Xeon).", "random changes to structures, with no calculation, 2 runs: 5 to 10 s each on 4 vCPUs (AMD EPYC, Intel Xeon).", "relaxations with a learned potential, and not DFT, 3 runs (92 atoms): 1 to 43 s each on one shared H100.", "r²SCAN+rVV10 relaxations of a coverage's candidates in our DFT code, with other functionals' single points, 3 runs (92 atoms): 2,556 to 5,539 s each on 32 vCPUs (AMD EPYC, AMD EPYC 9755, Intel Xeon)."]}